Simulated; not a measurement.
{"formula": "YNi3", "space_group": "R-3m", "property": "magnetic moments under pressure", "method": {"name": "r²SCAN, from cells of slightly less and more volume with the shape and atoms relaxed, at 0 K", "program": "dft", "known_error": "In our tests of r²SCAN on three strongly magnetic metals, the net moment's fall with pressure was within 12% of the measured one in two of them, but three times too small in YFe₂, and in 29 crystals whose d ln m/d ln V was 1 or more, another meta-GGA found no magnetic order in half, and typically differed by a factor of two in the rest."}, "caution": "The crystal's structure or ground state is in some doubt; see the notes after the results.", "values": {"log_moment_slope_with_log_volume": 2.13, "hydrostatic_bulk_modulus_GPa": 144}, "structure": {"cell": {"a": 4.931, "c": 24.136}, "sites": [["Y", "3a", 0, 0, 0], ["Y", "6c", 0, 0, 0.1387], ["Ni", "3b", 0, 0, 0.5], ["Ni", "6c", 0, 0, 0.3332], ["Ni", "18h", 0.1662, 0.8338, 0.2522]], "relaxed_in": "r²SCAN", "starting_structure": "a measured one from the Crystallography Open Database"}, "ground_state": {"method": "r²SCAN", "program": "dft", "energy_above_hull_meV_per_atom": 0, "magnetic_order": "ferromagnetic"}, "notes_on_the_results": {"notes": ["With 2% less and more volume (steps of 0.02 in ln V), and the shape and atoms relaxed, in the same magnetic order, the pressure changes by +3.00 and −2.74 GPa, which is a bulk modulus of 144 GPa. Each 1% of volume changes a by 0.33% and c by 0.34%.", "The integral of the spin density's size, which is 0.29 μB per atom, changes by −4.27% when squeezed and by +4.25% when stretched, so d ln m/d ln V is 2.13. The net moment changes by −0.020 and +0.019 μB per formula unit.", "The remaining notes are on the crystal's structure and ground state.", "DFT often gives a metal weak moments that the real one lacks, so this one's may not be real."]}, "run_times": {"this_property": ["r²SCAN relaxation in a fixed cell, 5 runs (12 atoms, 500 k-points, spin-polarised): from 13 s (1 step) to 29 s (3 steps) on 16 vCPUs (AMD EPYC), summing to 1.8 min."]}}